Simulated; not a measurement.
{"formula": "Sr2CaPd3As4", "space_group": "P-4m2", "property": "optical response and colour of a metal", "method": {"name": "r²SCAN", "program": "dft", "known_error": "In our tests on 21 metals, its reflectance near 633 nm missed the measured one by 4 percentage points in the median, but by 19 to 28 in copper, TiN and AuAl₂, and in an earlier test by 38 in VN."}, "notes": ["The spectrum is that of independent particles, without local fields or spin–orbit coupling. The free electrons' damping isn't calculated, but taken as 0.1 eV. The transitions between bands are smeared by 0.1 eV, and their lifetimes, which would smooth peaks and dips, are left out.", "A reflectance is a flat surface's at normal incidence, and the colour is that of its mirror reflection in daylight. They and ε are means over polarisations. The film is free-standing and has that mean ε, and the sunlight is AM1.5G. The sphere is far smaller than the wavelength, and a value for a range is a mean over photon energy. The dip is the lowest clear local minimum from 390 to 750 nm, and its place is only rough.", "The lowest plasmon is taken as the first energy at which ε₁ rises through zero with an ε₂ under 2, or under 5 if that zero is sharp. The strongest peak of energy loss can lie far higher. Over 8 eV ε₁ often grazes zero, so the plasmon can be many eV wide, and another zero could have counted. Its energy hasn't been tested against measurement."], "structure": {"cell": {"a": 4.463, "c": 10.964}, "sites": [["Sr", "2g", 0, 0.5, 0.2705], ["Ca", "1a", 0, 0, 0], ["Pd", "1b", 0.5, 0.5, 0], ["Pd", "2g", 0, 0.5, 0.6083], ["As", "1c", 0.5, 0.5, 0.5], ["As", "1d", 0, 0, 0.5], ["As", "2g", 0, 0.5, 0.8408]], "relaxed_in": "r²SCAN", "starting_structure": "a calculated one from the Alexandria database"}, "values": {"unscreened_plasma_energy_of_free_electrons_eV": 3.25, "least_unscreened_plasma_energy_over_polarisations_eV": 1.62, "polarisation_of_plasmon_and_onset": "across c", "lowest_plasmon_eV": 12.49, "interband_onset_eV": null, "reflectance_percent": {"450 nm": 28, "550 nm": 30, "633 nm": 39, "650 nm": 40}, "permittivity_at_633_nm": {"ε1": -0.88, "ε2": 6.0}, "dip_in_reflectance": {"wavelength_nm": 500, "reflectance_percent": 26}, "interband_ε2": {"0.5 eV": 38, "0.75 eV": 36, "1 eV": 25, "1.25 eV": 20, "1.5 eV": 9.3, "2 eV": 5.7, "3 eV": 7.0, "5 eV": 6.8}, "plasmonic_quality_−ε1/ε2_at_633_nm": 0.15, "colour_CIELAB": {"L*": 63, "a*": 9, "b*": 5, "C*": 10}, "sunlight_absorbed_by_an_opaque_piece_percent": 50, "daylight_through_a_10_nm_film_percent": 57, "width_of_hyperbolic_range_eV": 0.0, "absorption_of_a_small_sphere_in_water_um2_per_um3": {"400 to 700 nm": 22, "700 to 1350 nm": 11}, "mean_interband_ε2_from_800_to_2500_nm": 25}, "ground_state": {"method": "r²SCAN", "program": "dft", "energy_above_hull_meV_per_atom": 100, "magnetic_order": "none"}, "notes_on_the_results": {"notes": ["The free electrons' plasma energy is 3.25 eV (3.8 across c and 1.6 along c). The plasmon is given for light polarised across c, where the crystal conducts best. That polarisation's ε₁ first rises through zero at 2.24 eV, but with an ε₂ of 5.0 that is too damped to count as a plasmon. With such a loss a zero counts only if its width is under a fifth of its energy, and this one's width is 1.09 eV. The lowest zero that is sharp, or has little loss, is the plasmon at 12.49 eV.", "Up to 8 eV, the mean ε₂ of the transitions between bands has a local peak of 9.4 at 3.4 eV. For light polarised across c, the ε₂ of the transitions between bands is already over 1 at 0.3 eV, the lowest energy that is looked at, so no onset is given. A clear window, in which it stays under 1 just above the plasmon, is looked for only where the plasmon lies under 5 eV.", "At 633 nm, by axis, ε is −2.6 + 6.6i across c and 2.6 + 5.0i along c. Depending on the polarisation, it reflects 46% across c and 24% along c, a contrast of 22 points.", "Between 0.5 and 5 eV, a small sphere of it in water absorbs with its most prominent peak at 2.08 eV, where its cross-section for each volume is 28 μm² per μm³ and ε is −1.6 + 5.6i for the polarisation that absorbs most. By 5 eV that cross-section has risen further, to 53. The sphere's plasmon needs ε₁ near −3.5 and a small ε₂.", "From 0.3 eV, the lowest energy that is looked at, to 0.75 eV, ε₁ is negative for one polarisation and positive for another, and that is the widest of several such stretches. But to count as hyperbolic it has to be larger in size than ε₂ in both, and no such range is 0.05 eV wide. Within that stretch it comes nearest at 0.44 eV, where ε is −93 + 57i across c and 36 + 46i along c."]}, "run_times": {"this_property": ["r²SCAN single point with independent-particle optics (10 atoms, 294 k-points, 147-point k-mesh for the optics, 165 bands, k·p interpolation between the k-points): 1.7 min on 4 vCPUs (AMD EPYC)."]}}